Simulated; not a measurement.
{"formula": "K2TiO3", "space_group": "Cmcm", "property": "core-level shift in X-ray photoemission", "of": {"line": "K 2p", "reference": "potassium, in space group 229"}, "method": {"name": "r²SCAN without spin–orbit coupling, with a core electron taken out of one atom in a supercell of 48 atoms, and the valence electrons relaxed (ΔSCF). Our own script subtracts the reference crystal's result", "program": "VASP 6.6.1, with our DFT code and pydefect 0.10.1 for a charged supercell's images", "known_error": "In our tests on 16 lines of oxides with a gap, 11 shifts were 0.4 to 1.5 eV above the measured ones, by 1.1 on average, and the others, which were Ti's and those of the narrow-gap Bi₂O₂Se, were up to 0.8 below them."}, "notes": ["The hole leaves the supercell charged. The screening part includes a correction of +0.71 eV for its periodic images, with the electrons' permittivity of 2.8 to 3.5 that our DFT code gives in r²SCAN.", "Counted from the valence band's top, as the known error's measurements of such crystals are too, a shift tells as much of that top as of the atom's charge. Counted from the Fermi level, as most spectra are, the line would lie higher by up to that top's real distance from the conduction band. The top is r²SCAN's, whose error differs between kinds of state, so a small shift between two crystals with unlike tops may be the functional's.", "A positive shift is a higher binding energy than the reference's. The initial-state part is from the level's depth in the ground state, and the screening part is positive where the hole is screened less well than in the reference. Satellites, vibrations and surfaces are left out.", "The level's depth is from the crystal's own cell, and the screening part from two runs of the supercell with the same settings, with the hole and without. There the hole's atom is a species of its own, and the others may have softer PAW files.", "The reference was calculated at its measured structure.", "The remaining notes are on the crystal's structure and ground state.", "In a wide-gap oxide of Ti, V, Nb, Ta, Mo or W, the gap in r²SCAN is typically 0 to 15% below the measured edge of absorption, by our tests."], "values": {"binding_energy_from_the_valence_band_top_eV": 291.67, "binding_energy_shift_eV": -2.93, "initial_state_part_eV": -4.21, "screening_part_eV": 1.29, "counted_from": "the valence band's top", "reference_counted_from": "the Fermi level"}, "structure": {"cell": {"a": 10.029, "b": 6.955, "c": 5.446}, "sites": [["K", "8g", 0.1624, 0.1482, 0.25], ["Ti", "4c", 0, 0.5852, 0.25], ["O", "4c", 0, 0.8379, 0.25], ["O", "8e", 0.3737, 0, 0]], "relaxed_in": "r²SCAN", "starting_structure": "a calculated one from the Materials Project"}, "ground_state": {"method": "r²SCAN", "program": "our DFT code", "energy_above_hull_meV_per_atom": 0, "magnetic_order": "none"}, "run_times": {"this_property": ["Our DFT code, r²SCAN DFPT permittivity and Born charges with their ground state (12 atoms, 75 k-points, further k-points of its own for the field's response): 9 s on 16 vCPUs (AMD EPYC).", "pydefect, image-charge correction: 2 s on 4 vCPUs (AMD EPYC).", "Its runs, timed or not, include those on its reference."]}}